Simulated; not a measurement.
{"formula": "Ni2MnSnO6", "space_group": "R3", "property": "lattice thermal conductivity", "of": {"temperature_K": 600}, "method": {"name": "the phonons' Boltzmann equation with three-phonon, four-phonon and isotope scattering but none by spins, and wave-like tunnelling between branches, on forces from r²SCAN+U", "program": "The DFT code, phono3py 4.13 and FourPhonon 1.3, with our own scripts for the force constants", "known_error": "In our test of r²SCAN near 300 K on 44 crystals that are bonded in three dimensions, it lay typically 13% above single crystals' measured values and 50% above polycrystals', and one in ten was off by a factor of 2. None of those was a metal or a magnet, or held hydrogen."}, "notes": ["The crystal is taken as perfectly ordered, and any mixing of its elements on one kind of site, as in a solid solution, would usually lower the conductivity, and greatly if their masses differ widely.", "The conductivity is a mean over directions, for the perfect lattice as it is at 0 K, whether or not that survives to this temperature.", "The force constants were fitted to the forces in 142 randomly displaced supercells, with Born charges found by perturbation theory with PBEsol+U, on the crystal as relaxed in that, with a U of 3.9 eV on Mn and 6.2 eV on Ni.", "The forces are those of the ferrimagnetic state that was calculated, at 0 K. Heat that the spins carry is left out, and so is their scattering of phonons. That scattering would lower the lattice's part, above all where the spins are disordered. In our test at 300 K, MnF₂, MnO and MnTe, and NiO and Fe₂O₃ with a U, came out at 0.7 to 1.4 times their measured conductivities, but Cr₂O₃ at 3.4 times.", "The strongest bonds set the cubic forces' share, which says little of a loosely held atom.", "The carriers' medians are weighted by the heat that each mode carries, and that of the free path needn't be the product of the other two. These medians follow whichever modes still carry the heat, so more scattering can raise them.", "Branches are counted from the lowest at each wavevector.", "The phonons' mesh has 1,089 wavevectors, and a listed mode's share of the heat is that of all its equivalent wavevectors together. The modes nearest Γ also stand for the longer waves that the mesh misses, so their shares, and those of the lowest frequencies, depend on the mesh.", "Tunnelling between branches is in the conductivity, and is left out of the shares of the heat and of the medians.", "An element's sites are numbered in the order in which the structure lists them.", "The heat capacity and the diffusivity too are the vibrations' alone.", "Wavevectors q are in the reciprocal axes of the conventional cell.", "The values leave out spin–orbit coupling.", "The remaining notes are on the crystal's structure and ground state.", "In our tests on oxides, the gap in r²SCAN with a U missed measured ones by 0.5 eV on average, and was about as often too wide as too narrow.", "r²SCAN+U can choose the wrong magnetic order, or give one to a crystal that really has none."], "values": {"conductivity_W_per_m_K": 7.3, "conductivity_by_axis_W_per_m_K": {"a": 7.0, "b": 7.0, "c": 8.0}, "isotopically_pure_conductivity_W_per_m_K": 7.4, "conductivity_in_100_nm_grains_W_per_m_K": 4.7, "conductivity_by_axis_within_one_100_nm_grain_W_per_m_K": {"a": 4.6, "b": 4.6, "c": 4.8}, "frequency_below_which_heat_is_carried_in_100_nm_grains_cm-1": {"50%": 97, "90%": 221}, "percent_of_heat_by_the_lowest_three_branches_in_100_nm_grains": 83, "lattice_thermal_diffusivity_mm2_per_s": 2.0, "isochoric_heat_capacity_MJ_per_m3_K": 3.75, "heat_carriers": {"median_free_path_nm": 44, "median_speed_km_per_s": 3.7, "median_lifetime_ps": 9.5, "percent_of_heat_capacity_that_carries_half_the_heat": 0.42}, "frequency_below_which_heat_is_carried_cm-1": {"50%": 76, "90%": 173}, "percent_of_heat_by_frequency_cm-1": {"0 to 50": 22, "50 to 75": 26, "75 to 100": 20, "100 to 125": 14, "125 to 150": 6, "150 to 175": 1, "175 to 200": 1, "200 to 225": 3, "225 to 250": 2, "over 250": 4}, "percent_of_heat_by_branch": {"1": 38, "2": 21, "3": 30, "4": 1, "5": 1, "6": 1, "7 to 30": 7}, "modes_that_carry_the_most_heat": [{"branch": 3, "at": "q = (1/11, 0, 0)", "equivalent_wavevectors": 6, "frequency_cm-1": 51, "speed_km_per_s": 7.2, "lifetime_ps": 30, "percent_of_heat": 8.2}, {"branch": 1, "at": "q = (1/11, 0, 1/3)", "equivalent_wavevectors": 6, "frequency_cm-1": 40, "speed_km_per_s": 3.7, "lifetime_ps": 74, "percent_of_heat": 5.4}, {"branch": 3, "at": "q = (0, 0, 1/3)", "equivalent_wavevectors": 2, "frequency_cm-1": 55, "speed_km_per_s": 6.7, "lifetime_ps": 45, "percent_of_heat": 4.8}, {"branch": 1, "at": "q = (0, 1/11, 1/3)", "equivalent_wavevectors": 6, "frequency_cm-1": 39, "speed_km_per_s": 3.7, "lifetime_ps": 56, "percent_of_heat": 4.1}, {"branch": 1, "at": "q = (1/11, 0, 0)", "equivalent_wavevectors": 6, "frequency_cm-1": 27, "speed_km_per_s": 4.0, "lifetime_ps": 50, "percent_of_heat": 4.0}, {"branch": 2, "at": "q = (1/11, 0, 0)", "equivalent_wavevectors": 6, "frequency_cm-1": 29, "speed_km_per_s": 4.2, "lifetime_ps": 29, "percent_of_heat": 2.6}, {"branch": 3, "at": "q = (1/11, 0, 1/3)", "equivalent_wavevectors": 6, "frequency_cm-1": 77, "speed_km_per_s": 7.0, "lifetime_ps": 9.5, "percent_of_heat": 2.5}, {"branch": 3, "at": "q = (1/11, 1/11, 0)", "equivalent_wavevectors": 6, "frequency_cm-1": 87, "speed_km_per_s": 7.0, "lifetime_ps": 9.4, "percent_of_heat": 1.9}], "heat_capacity_weighted_anharmonic_linewidth_percent_of_frequency": 2.5, "cubic_forces_at_classical_thermal_displacements_percent_of_harmonic": 20, "four_phonon_percent_of_heat_carrying_phonons_scattering": 4, "tunnelling_percent_of_conductivity": 5}, "structure": {"cell": {"a": 5.086, "c": 13.675}, "sites": [["Ni", "3a", 0, 0, 0], ["Ni", "3a", 0, 0, 0.4973], ["Mn", "3a", 0, 0, 0.699], ["Sn", "3a", 0, 0, 0.204], ["O", "9b", 0.0331, 0.6931, 0.7674], ["O", "9b", 0.0436, 0.3721, 0.2722]], "relaxed_in": "r²SCAN+U (U = 2.4 eV on Ni and 1.7 eV on Mn)", "starting_structure": "a calculated one from the Alexandria database"}, "ground_state": {"method": "r²SCAN+U", "program": "dft", "energy_above_hull_meV_per_atom": 64, "magnetic_order": "ferrimagnetic"}, "notes_on_the_results": {"notes": ["The conductivity would be 4% higher without four-phonon scattering, and unchanged in the relaxation-time approximation.", "Our own correction for the longest sound waves, which phono3py's mesh samples poorly, gives 15% of the conductivity.", "The grains' walls are taken to scatter every phonon. The conductivity in grains includes 0.40 W/(m K) of tunnelling, which was calculated again with the walls' scattering added to the modes' widths. The values by axis within one grain include tunnelling.", "Tunnelling isn't calculated again for the mean values without four-phonon scattering and with one isotope of each element, but is held at 0.40 W/(m K).", "By the fitted force constants, the lowest optical mode at Γ is 180 cm⁻¹, moving the atoms mostly along c, with 55% of its kinetic energy on Ni (48% on Ni2) and 34% on Sn; and the lowest mode of the waves that double the cell, at q = (0, 1/2, 1), is 121 cm⁻¹, with 53% of its kinetic energy on Sn, 23% on Ni (17% on Ni1) and 15% on O. A mode can be low because its atoms are heavy, so these shares needn't show which atom is held most loosely.", "A separate calculation of its harmonic spectrum, by frozen waves, found no imaginary mode at its own wavevectors."]}, "run_times": {"this_property": ["Drawing of randomly displaced supercells: 2 s on 4 vCPUs (AMD EPYC).", "r²SCAN+U single point, 146 runs (spin-polarised): from 11 s (30 atoms, 18 k-points) to 57 s (50 atoms, 50 k-points) on 16 vCPUs (AMD EPYC), summing to 45 min.", "PBEsol+U single point, 2 runs (10 atoms, spin-polarised): 9 s (98 k-points) and 18 s (432 k-points) on 4 vCPUs (AMD EPYC).", "PBEsol+U relaxation (10 atoms, 98 k-points, spin-polarised, 6 steps): 15 s on 4 vCPUs (AMD EPYC).", "PBEsol+U single point with band energies (10 atoms, 432 k-points, bands at 92 k-points, spin-polarised): 11 s on 16 vCPUs (AMD EPYC).", "PBEsol+U single point with band energies, 2 runs (10 atoms, 432 k-points, spin-polarised): 25 s (bands at 45 k-points) and 27 s (bands at 68 k-points) on 4 vCPUs (AMD EPYC).", "PBEsol+U DFPT permittivity and Born charges with their ground state (10 atoms, 6×6×6 k-mesh, further k-points of its own for the field's response, spin-polarised): 29 s on 16 vCPUs (AMD EPYC).", "phono3py and FourPhonon, phonon Boltzmann transport with three-phonon scattering and randomly sampled four-phonon processes, after a fit of force constants to given forces (10 atoms, 1,089 three-phonon q-points): 5.0 min on 16 vCPUs (AMD EPYC).", "Together these used 14 vCPU-hours."]}}